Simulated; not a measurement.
{"formula": "Cs2PbTeSe", "space_group": "P2_1/m", "property": "spin–orbit splittings at the band edges", "method": {"name": "r²SCAN with spin–orbit coupling", "program": "dft", "known_error": "In our tests on 11 semiconductors with no atom heavier than tellurium, r²SCAN's split-off energies were typically 5% under the measured ones (in Carrier and Wei, arXiv:cond-mat/0403409), while its gaps are usually too narrow, and its spin splittings have had only one test against measurement (Sakano et al., arXiv:1205.3005)."}, "notes": ["The bands, and so the gap, were made self-consistent with spin–orbit coupling, with no atom moved.", "The crystal has an inversion, which with time reversal keeps every level twofold, so no band's spins are split.", "Coordinates of k are in the reciprocal axes of the conventional cell.", "The remaining notes are on the crystal's structure and ground state.", "Without spin–orbit coupling, the gap in r²SCAN+rVV10 of a compound of Pb, Bi or Po can be far wider than the real one, as it is in PbTe and Bi₂Te₃.", "With spin–orbit coupling a gap in r²SCAN+rVV10 is usually too narrow, so it needn't be nearer the real one than the gap without."], "values": {"r²SCAN_gap_without_the_coupling_eV": 1.36, "r²SCAN_gap_with_the_coupling_eV": 1.17, "valence_top_at": "near k = (0.5, 0.11, 0)", "conduction_bottom_at": "zone-boundary point k = (0, 0, 0.5)", "valence_spin_splitting_meV": 0, "valence_spin_splitting_coefficient_α_eV_Å": 0, "conduction_spin_splitting_meV": 0, "conduction_spin_splitting_coefficient_α_eV_Å": 0}, "structure": {"cell": {"a": 9.911, "b": 4.694, "c": 10.522, "beta": 101.81}, "sites": [["Cs", "2e", 0.1381, 0.25, 0.3854], ["Cs", "2e", 0.2915, 0.25, 0.9066], ["Pb", "2e", 0.5168, 0.25, 0.3759], ["Te", "2e", 0.629, 0.25, 0.7942], ["Se", "2e", 0.779, 0.25, 0.3487]], "relaxed_in": "r²SCAN+rVV10", "starting_structure": "a calculated one from the Alexandria database"}, "ground_state": {"method": "r²SCAN+rVV10", "program": "dft", "energy_above_hull_meV_per_atom": 28, "magnetic_order": "none"}, "notes_on_the_results": {"notes": ["Without the coupling, neither edge is a threefold level that lies clear of the other bands, so no split-off energy is given."]}, "run_times": {"this_property": ["r²SCAN single point, 2 runs (10 atoms): 7 s (24 k-points) and 33 s (80 k-points) on 4 vCPUs (Intel Xeon).", "r²SCAN single point with band energies, 2 runs (10 atoms, 24 k-points): 14 s (bands at 45 k-points) and 15 s (bands at 58 k-points) on 16 vCPUs (Intel Xeon).", "r²SCAN single point with band energies (10 atoms, 24 k-points, bands at 30 k-points): 33 s on 4 vCPUs (Intel Xeon).", "r²SCAN+SOC single point with band energies (10 atoms, 24 k-points, with a search for the band edges over many further k-points): 29 s on 16 vCPUs (Intel Xeon).", "Together these used 20 vCPU-minutes."]}}